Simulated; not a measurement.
{"formula": "Ba11InAs9", "space_group": "Iba2", "property": "refractive index and optical absorption", "method": {"name": "r²SCAN+rVV10 by independent particles, moved to HSE06's gap, without excitons, local fields, phonons or spin–orbit coupling", "program": "dft", "known_error": "In our tests on 54 crystals with direct gaps over 1.2 eV, it missed the refractive index measured below the gap by 3% on average, while Abbe numbers were about a quarter too high, and absorption near the edge was often only half the measured."}, "notes": ["Local fields, which are strong in a molecule or a molecular ion, would lower the index most along its bonds, and can halve the birefringence.", "The onsets share the error of HSE06's gap. In our tests on 150 semiconductors to which it gave 1 to 4 eV, HSE06 missed the measured gap by 0.3 eV on average, and was up to about 1 eV too narrow in ionic ones.", "The remaining notes are on the crystal's structure and ground state.", "The gap in r²SCAN+rVV10 is typically 20 to 30% too narrow, by our tests."], "values": {"refractive_index_at_long_wavelengths": 3.08, "electronic_permittivity": 9.5, "refractive_index_at_589_nm": 3.92, "refractive_index_at_589_nm_by_polarisation": {"along a": 4.09, "along b": 4.02, "along c": 3.65}, "birefringence_at_long_wavelengths": 0.011, "birefringence_at_589_nm": 0.435, "abbe_number": null, "onset_of_direct_absorption_at_1_per_μm_eV": 1.62, "onset_above_band_gap_eV": 0.12, "onset_of_direct_absorption_at_10_per_μm_eV": 1.87, "direct_absorption_at_589_nm_per_μm": 20, "efficiency_of_an_ideal_solar_cell_0.5_μm_thick_by_direct_absorption_percent": 28.0}, "structure": {"cell": {"a": 12.344, "b": 13.138, "c": 17.418}, "sites": [["Ba", "4a", 0, 0, 0], ["Ba", "8c", 0.0778, 0.2773, 0.0277], ["Ba", "8c", 0.0968, 0.2708, 0.3399], ["Ba", "8c", 0.1512, 0.1749, 0.6818], ["Ba", "8c", 0.1833, 0.4463, 0.5569], ["Ba", "8c", 0.1856, 0.4433, 0.816], ["In", "4a", 0, 0, 0.2876], ["As", "4b", 0, 0.5, 0.4344], ["As", "8c", 0.0298, 0.4095, 0.1873], ["As", "8c", 0.1222, 0.1099, 0.183], ["As", "8c", 0.1374, 0.1313, 0.8681], ["As", "8c", 0.1758, 0.1791, 0.5014]], "relaxed_in": "r²SCAN+rVV10", "starting_structure": "a guess, made by putting other elements into a known structure and scaling its cell"}, "ground_state": {"method": "r²SCAN+rVV10", "program": "dft", "energy_above_hull_meV_per_atom": 0, "magnetic_order": "none"}, "notes_on_the_results": {"notes": ["Every transition is moved up by 0.29 eV, which makes the least direct gap 1.53 eV, as in HSE06. The band gap in HSE06 is 1.50 eV, and without phonons nothing is absorbed between the two.", "The transition across r²SCAN+rVV10's least direct gap, at Γ, is weak: its Kane energy 2|p|²/m is 0.05 eV, as a mean over polarisations (0.14 along a, 0.00 along b and 0.00 along c). The first transition at that point whose mean Kane energy is 1 eV or more lies 0.26 eV higher.", "Some polarisation reaches 1 per μm at 1.56 eV, and at 1.75 eV all of them do, a spread of 0.19 eV. By axis, it is first reached at 1.68 eV along a, 1.75 eV along b and 1.56 eV along c.", "Up to 9 eV, the mean ε₂, smoothed by 0.1 eV, has a peak of 12 at 3.0 eV.", "Light of 589 nm lies above the direct gap, so the index there is the real part of a complex one, which we haven't tested and which can change fast with the wavelength. The mean index doesn't rise from 656 nm to 486, where it is 4.11 and 3.70, so it has no Abbe number.", "Sunlight (AM1.5G) offers 28.8 mA/cm² above the band gap of 1.50 eV, of which a film 500 nm thick on a mirror, with no reflection at its front, absorbs 25.2. With only the radiative loss of a perfect absorber with that gap, a film's efficiency would be 28.0%."]}, "run_times": {"this_property": ["HSE06 single point with band energies (42 atoms, 4 k-points, bands at 4 k-points): 68 s on 32 vCPUs (Intel Xeon).", "r²SCAN+rVV10 single point with independent-particle optics (42 atoms, 16 k-points, 609 bands, k·p interpolation between the k-points): 96 s on 16 vCPUs (AMD EPYC).", "r²SCAN+rVV10 single point with independent-particle optics (42 atoms, 16 k-points, 1 k-point for the optics, 178 empty bands): 91 s on 16 vCPUs (AMD EPYC).", "Together these used 86 vCPU-minutes."]}}